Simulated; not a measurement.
{"formula": "Cr6CN3", "space_group": "P1", "property": "magnetic moments under pressure", "method": {"name": "r²SCAN, from cells of slightly less and more volume with the shape and atoms relaxed, at 0 K", "program": "dft", "known_error": "In our tests of r²SCAN on three strongly magnetic metals, the net moment's fall with pressure was within 12% of the measured one in two of them, but three times too small in YFe₂, and in 29 crystals whose d ln m/d ln V was 1 or more, another meta-GGA found no magnetic order in half, and typically differed by a factor of two in the rest."}, "notes": ["r²SCAN can give V, Cr or Mn moments that are too large, or that the real metal lacks, and may then make it far too soft. In one test, on ten metals in which a third or more of the atoms were of those elements and had at least 1 μB, three bulk moduli were 24 to 43% below the measured ones, and the rest within 18%.", "The remaining notes are on the crystal's structure and ground state.", "A non-collinear magnetic order, of which none was calculated, may be lower.", "r²SCAN can give a metal moments that are too large, or that the real one lacks, and can choose the wrong order.", "r²SCAN puts the magnetic metals Cr, Fe and Co too low in energy beside many of their compounds, so this crystal's energy above the hull may be too high."], "structure": {"cell": {"a": 2.815, "b": 4.918, "c": 7.397, "alpha": 83.66, "beta": 89.58, "gamma": 73.86}, "sites": [["Cr", "1a", 0, 0, 0], ["Cr", "1a", 0.0015, 0.0018, 0.3169], ["Cr", "1a", 0.2751, 0.4581, 0.1295], ["Cr", "1a", 0.4813, 0.0769, 0.6529], ["Cr", "1a", 0.7291, 0.5435, 0.7756], ["Cr", "1a", 0.7542, 0.5366, 0.4502], ["C", "1a", 0.6155, 0.7579, 0.1824], ["N", "1a", 0.1128, 0.7743, 0.5942], ["N", "1a", 0.3603, 0.2793, 0.8913], ["N", "1a", 0.3679, 0.2677, 0.3917]], "relaxed_in": "r²SCAN", "starting_structure": "a calculated one, made by putting other elements into a structure from the Materials Project or the Crystallography Open Database and relaxing it with the learned potential PET-OMat"}, "values": {"log_moment_slope_with_log_volume": 1.41, "hydrostatic_bulk_modulus_GPa": 157}, "ground_state": {"method": "r²SCAN", "program": "dft", "energy_above_hull_meV_per_atom": 172, "magnetic_order": "antiferromagnetic"}, "notes_on_the_results": {"notes": ["With 2% less and more volume (steps of 0.02 in ln V), and the shape and atoms relaxed, in the same magnetic order, the pressure changes by +3.24 and −3.04 GPa, which is a bulk modulus of 157 GPa. Each 1% of volume changes a by 0.30%, b by 0.29% and c by 0.42%, and the angles too.", "The integral of the spin density's size, which is 1.60 μB per atom, changes by −2.96% when squeezed and by +2.67% when stretched, so d ln m/d ln V is 1.41.", "The remaining notes are on the crystal's structure and ground state.", "The crystal's relaxation began in space group Amm2 with 10 atoms in the primitive cell, and didn't keep that symmetry."]}, "run_times": {"this_property": ["r²SCAN relaxation in a fixed cell, 9 runs (20 atoms, 480 k-points, spin-polarised): from 1.9 min (2 steps) to 7.4 min (6 steps) on 16 vCPUs (Intel Xeon), summing to 45 min."]}}